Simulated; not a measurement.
{"formula": "MnO", "space_group": "Fm-3m", "property": "relaxed structure and ground state", "method": {"name": "r²SCAN", "program": "VASP 6.6.1", "in_general": "The crystal is relaxed with density functional theory in VASP, a plane-wave PAW code, using r²SCAN, a meta-GGA functional, with spin. DFT starts from a learned potential's guess (PET-MAD or PET-OMat) where that lies near the starting structure, and from the starting structure too where the guess goes far. A few collinear magnetic orders are tried wherever a moment survives, and the relaxation keeps the starting symmetry unless such an order lowers it. All this is at 0 K, for perfectly ordered crystals, without zero-point energy, spin–orbit coupling, a Hubbard U or long-range dispersion forces. VASP gives the energies, forces and stresses, and our own optimiser moves the atoms and the cell, with the stress corrected for the finite cutoff."}, "structure": {"cell": {"a": 4.415}, "sites": [["Mn", "4a", 0, 0, 0], ["O", "4b", 0.5, 0.5, 0.5]], "relaxed_in": "r²SCAN", "starting_structure": "a measured one from the Crystallography Open Database", "before_relaxation": {"space_group": "Fm-3m", "cell": {"a": 4.446}, "sites": [["Mn", "4a", 0, 0, 0], ["O", "4b", 0.5, 0.5, 0.5]]}}, "values": {"volume_Å3_per_atom": 10.76, "density_g_per_cm3": 5.48, "formation_energy_eV_per_atom": -1.886, "cohesive_energy_eV_per_atom": 4.9, "band_gap_eV": 1.72, "least_direct_gap_eV": 2.35, "magnetic_order": "antiferromagnetic", "net_spin_moment_μB_per_formula_unit": 0.0, "largest_atomic_spin_moment_μB": 4.18}, "measured": ["Measured at an unlisted temperature: a = 4.446 Å (Zhang, Physics and Chemistry of Minerals, 1999; COD 9006658). The relaxed volume is 2.1% smaller."], "notes_on_the_results": {"notes": ["Relaxed MnO: space group Fm-3m, 2 atoms in the primitive cell, 10.76 Å³ per atom, 5.48 g/cm³", "Neighbours: Mn has 6 O at 2.21 Å [MnO₆ octahedron]. O has 6 Mn at 2.21 Å. The shortest Mn–Mn distance is 3.12 Å.", "Formation energy: −1.886 eV per atom, from antiferromagnetic δ-Mn (space group Im-3m, lower in r²SCAN than its usual form) and O₂ molecules.", "Cohesive energy: 4.90 eV per atom, from free atoms. The elements' own are Mn 3.23, O 2.81.", "Magnetism: antiferromagnetic, with no net moment. Spins are opposed in half of the Mn–Mn pairs at 3.12 Å and in all at 4.41 Å. The spins form alternating (111) layers, 2.5 Å apart. The pairs that O bridges at over 140° are Mn–O–Mn at 4.41 Å (180°), all opposed. The moments within atomic spheres, whose radii are about 0.4 of each atom's shortest bond and so grow with it, are Mn ±4.18 μB.", "This is the lowest state found from six collinear starts. On the structure relaxed from parallel spins, rougher runs with fewer k-points give the states these energies in meV per Mn, by the share of Mn–Mn pairs that are opposed: this order (half at 3.15 Å and all at 4.45 Å), −104; 2/3 at 3.15 Å and 1/3 at 4.45 Å, −81; 1/4 at 3.15 Å and half at 4.45 Å, −57; 2/3 at 3.15 Å and none at 4.45 Å, −54; parallel, 0. With each relaxed and with the full k-points, this state lies 117 meV per Mn below parallel spins. The list leaves out further states, from −52 up. In the list, the state at 0 is a metal.", "This order strains the crystal by up to 1.9%, which is averaged out in the structure above.", "Band gap (r²SCAN): 1.72 eV, indirect. The least direct gap is 2.35 eV. That is in the zone of the magnetic cell, which is twice as large as the crystal's primitive cell and folds its bands."]}, "run_times": {"this_calculation": ["VASP, r²SCAN single point, 11 runs (spin-polarised): from 24 s (2 atoms, 6×6×6 k-mesh, light settings) to 2.5 min (8 atoms, 216 k-points, light settings) on 4 vCPUs (AMD EPYC), summing to 14 min.", "The learned potential PET-OMat, finite-difference Hessian to precondition DFT's relaxation, 3 runs: from 7 s to 9 s (both of those: 2 atoms) on 4 vCPUs (AMD EPYC), summing to 23 s.", "VASP, r²SCAN relaxation, 3 runs (spin-polarised): from 71 s (2 atoms, 17×17×17 k-mesh, 1 step) to 1.9 min (4 atoms, 108 k-points, 3 steps) on 4 vCPUs (AMD EPYC), summing to 4.7 min.", "VASP, r²SCAN single point with band energies (4 atoms, 500 k-points, bands at 188 k-points, spin-polarised): 3.3 min on 4 vCPUs (AMD EPYC).", "Together these used 89 vCPU-minutes."]}}